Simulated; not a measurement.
{"formula": "AcAu3Si", "space_group": "I4mm", "property": "optical response and colour of a metal", "method": {"name": "r²SCAN", "program": "dft", "known_error": "In our tests on 21 metals, its reflectance near 633 nm missed the measured one by 4 percentage points in the median, but by 19 to 28 in copper, TiN and AuAl₂, and in an earlier test by 38 in VN."}, "notes": ["The spectrum is that of independent particles, without local fields or spin–orbit coupling. The free electrons' damping isn't calculated, but taken as 0.1 eV. The transitions between bands are smeared by 0.1 eV, and their lifetimes, which would smooth peaks and dips, are left out.", "A reflectance is a flat surface's at normal incidence, and the colour is that of its mirror reflection in daylight. They and ε are means over polarisations. The film is free-standing and has that mean ε, and the sunlight is AM1.5G. The sphere is far smaller than the wavelength, and a value for a range is a mean over photon energy.", "r²SCAN puts the filled d bands of Au too high, so any transitions from them begin too low, in a true metal by some tenths of an eV.", "The lowest plasmon is taken as the first energy at which ε₁ rises through zero with an ε₂ under 2, or under 5 if that zero is sharp. The strongest peak of energy loss can lie far higher. Over 8 eV ε₁ often grazes zero, so the plasmon can be many eV wide, and another zero could have counted. Its energy hasn't been tested against measurement."], "values": {"unscreened_plasma_energy_of_free_electrons_eV": 4.72, "least_unscreened_plasma_energy_over_polarisations_eV": 4.59, "polarisation_of_plasmon_and_onset": "none, as they are those of the mean ε", "lowest_plasmon_eV": 12.33, "interband_onset_eV": null, "reflectance_percent": {"450 nm": 56, "550 nm": 65, "633 nm": 76, "650 nm": 77}, "permittivity_at_633_nm": {"ε1": -18, "ε2": 15}, "interband_ε2": {"0.5 eV": 23, "0.75 eV": 26, "1 eV": 31, "1.25 eV": 31, "1.5 eV": 47, "2 eV": 14, "3 eV": 5.4, "5 eV": 7.9}, "plasmonic_quality_−ε1/ε2_at_633_nm": 1.2, "colour_CIELAB": {"L*": 86, "a*": 4, "b*": 10, "C*": 11}, "sunlight_absorbed_by_an_opaque_piece_percent": 35, "daylight_through_a_10_nm_film_percent": 33, "width_of_hyperbolic_range_eV": 0.0, "absorption_of_a_small_sphere_in_water_um2_per_um3": {"400 to 700 nm": 28, "700 to 1350 nm": 3.5}, "mean_interband_ε2_from_800_to_2500_nm": 32}, "structure": {"cell": {"a": 4.626, "c": 10.242}, "sites": [["Ac", "2a", 0, 0, 0], ["Au", "2a", 0, 0, 0.409], ["Au", "4b", 0, 0.5, 0.2397], ["Si", "2a", 0, 0, 0.6447]], "relaxed_in": "r²SCAN", "starting_structure": "a calculated one from the Alexandria database"}, "ground_state": {"method": "r²SCAN", "program": "dft", "energy_above_hull_meV_per_atom": 0, "magnetic_order": "none"}, "notes_on_the_results": {"notes": ["The free electrons' plasma energy is 4.72 eV (4.6 across c and 5.0 along c). The mean ε₁ first rises through zero at 0.91 eV, but with an ε₂ of 34 that is too damped to count as a plasmon. The lowest zero that is sharp, or has little loss, is the plasmon at 12.33 eV.", "Up to 8 eV, the mean ε₂ of the transitions between bands has local peaks of 47 at 1.5 eV and 7.9 at 5.0 eV. It is already over 1 at 0.3 eV, the lowest energy that is looked at, so no onset is given. A clear window, in which it stays under 1 just above the plasmon, is looked for only where the plasmon lies under 5 eV.", "Between 0.5 and 5 eV, a small sphere of it in water absorbs with its most prominent peak at 3.01 eV, where its cross-section for each volume is 53 μm² per μm³ and ε is −0.66 + 4.0i for the polarisation that absorbs most. The sphere's plasmon needs ε₁ near −3.5 and a small ε₂.", "From 5.53 eV to 6.37 eV, ε₁ is negative for one polarisation and positive for another, and that is the widest of several such stretches. But to count as hyperbolic it has to be larger in size than ε₂ in both, and no such range is 0.05 eV wide. Within that stretch it comes nearest at 6.03 eV, where ε is −0.80 + 4.7i across c and 0.88 + 5.2i along c."]}, "run_times": {"this_property": ["r²SCAN single point with independent-particle optics (5 atoms, 600 k-points, 44 empty bands, k·p interpolation between the k-points): 13 min on 4 vCPUs (Intel Xeon)."]}}